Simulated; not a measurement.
{"material": "amorphous SiO₂/largely crystalline HfO₂ with an oxide layer of 75% Y and 25% Rb", "family": "dipole layers between amorphous silica and largely crystalline hafnia", "design": {"dopant": "Y", "codopant": "Rb", "share": 25}, "added_cations_1e14_per_cm2": {"Rb": 1.81, "Y": 5.44}, "method": "Learned potentials made this structure. NEP89 quenched the two films, and PET-MAD relaxed them, and then, with every mass set to 25 u, melted the middle of the stack at 5000 K, held it at 3200 K for 4.5 ps, cooled it to 1400 K in 9 ps and then to 100 K, and relaxed it. r²SCAN at 500 eV (PAW, Γ point, dipole correction) then relaxed it for up to 12 steps, towards 0.12 eV/Å. Atoms tagged 0 stayed where the potentials put them, and those tagged 2 moved as one body. The undoped stacks' and crystalline oxides' values were calculated beforehand in the DFT code, with the same PAW files. A threshold shift is the vacuum step of a blank, which is the same stack with a layer of HfO₂, less this stack's.", "check_against_measurements": "This method missed its check: for six elements, differences between mean shifts were 0.32 V off, where 0.25 was allowed and predicting no change gives 0.44. That supports a large change's direction, and not its size. The other quantities are unchecked. No measured shift was compared for Rb. Measured with Y alone, in other stacks: −0.14 V for 0.1 nm of its oxide, and −0.22 V for 0.7 nm (Zheng et al., IEEE Transactions on Electron Devices, 2022).", "limits": "There is no silicon channel, gate metal or fixed charge, and the layer was put at the interface by hand. The potentials have no explicit long-range electrostatics. PET-MAD's energies favour large dipoles more than r²SCAN's do, so it probably exaggerates differences between layers. The slab's free faces can set its gap. The melt's height is fixed by an assumed volume for each oxide, which the added thickness mostly repeats.", "note": "This is one small glass. Its step scatters from glass to glass by 0.6 to 1.2 V, depending on the layer, so only the mean of many is a prediction. A state's shares are as the DFT code divides it among the atoms, and another division would give other shares.", "zero_of_the_shifts": "The blank only adds HfO₂ to HfO₂, which should shift nothing, yet its vacuum step lies 0.26 ± 0.05 V from that of the stack with no layer, for an unknown cause. So the zero of these shifts is unsure by about that much, and those from the blank were mostly more negative than the measured ones.", "threshold_shift_of_all_cells_V": {"mean": -1.014, "standard_error": 0.09, "cells": 125, "mean_from_the_stack_with_no_layer": -0.749}, "r2SCAN": {"vacuum_step_hafnia_less_silica_eV": -0.248, "slab_gap_eV": 3.825, "highest_filled_state_shares": {"O": 0.96, "Si": 0.0, "Hf": 0.03, "Y": 0.01, "Rb": 0.0}, "lowest_empty_state_shares": {"O": 0.61, "Si": 0.3, "Hf": 0.0, "Y": 0.03, "Rb": 0.06}, "threshold_shift_V": -0.718, "largest_force_left_eV_per_angstrom": 0.747, "dopants": {"Rb": {"effective_coordination_number": 5.32, "oxygen_bond_angstrom": 2.977, "share_of_its_oxygens_on_Si": 1.0, "share_of_its_oxygens_on_Hf": 0.0}, "Y": {"effective_coordination_number": 5.13, "oxygen_bond_angstrom": 2.268, "share_of_its_oxygens_on_Si": 0.38, "share_of_its_oxygens_on_Hf": 0.62}}, "Si_O_Si_bridges": 45, "oxygens_on_one_Si": 7, "O_O_bonds": 0}, "HSE06_on_that_structure": {"vacuum_step_hafnia_less_silica_eV": -0.338, "slab_gap_eV": 4.78}, "structure_from_the_learned_potentials": {"cell_angstrom": [10.5, 10.5, 29.0], "elements": "O Si Si Si O O O Si O O O O O O O Si O O Si Si O O Si O O Si O O Si O Si O Si O Si O O O Si O O O O O Si Si O O O Si O O O O Si O O Si O O O O O Si O Si O Si Si Si O O O O Hf O O O Hf Hf O Hf O Hf Hf O O Hf O O O O Hf O O O O Hf Hf O O O Hf O O Hf O O O O Hf O Hf Hf O O Hf Hf Hf O O O O O O O O O Hf O O Hf Hf Hf Hf O O O O Hf O O O O O Y O Y O O Y Rb O Rb O Y O O Y O Y O", "tags": "000101011001010100111011011100010111100000010000100101010111101011000101121212111112222212121112122222221121222112121211212212111121221211222111111111111111111111", "positions_angstrom": [[7.743, 0.365, 5.504], [9.655, 6.299, 8.123], [7.18, 1.645, 6.379], [7.289, 6.137, 12.174], [1.966, 5.513, 5.706], [2.619, 4.145, 9.474], [10.245, 7.582, 7.338], [2.621, 9.412, 10.221], [2.343, 0.458, 10.673], [6.762, 8.245, 5.31], [7.498, 1.3, 7.957], [10.21, 0.836, 10.866], [8.402, 5.485, 7.472], [6.038, 9.468, 12.319], [0.429, 5.288, 8.044], [9.743, 0.295, 12.398], [3.124, 0.401, 6.73], [3.268, 7.054, 7.468], [0.956, 8.314, 12.563], [1.999, 4.296, 10.94], [6.027, 5.23, 11.57], [9.973, 4.476, 5.752], [4.577, 5.919, 11.249], [4.454, 7.199, 12.269], [5.882, 6.712, 7.297], [9.924, 6.19, 11.148], [7.312, 7.513, 11.248], [7.234, 10.004, 10.033], [1.796, 0.036, 7.6], [5.55, 1.588, 6.18], [4.544, 6.226, 8.055], [1.706, 8.423, 11.1], [3.195, 3.532, 8.147], [9.449, 6.669, 9.664], [1.74, 3.364, 14.836], [9.134, 1.439, 13.294], [3.638, 0.581, 19.607], [1.057, 1.199, 8.495], [6.973, 10.341, 8.506], [4.412, 6.795, 5.17], [4.245, 4.676, 7.673], [9.366, 8.758, 5.318], [4.045, 2.17, 8.255], [3.375, 4.869, 11.657], [7.913, 9.271, 5.899], [8.308, 4.665, 6.075], [7.144, 5.593, 5.271], [2.264, 9.379, 8.646], [0.792, 10.468, 16.389], [2.872, 6.86, 5.891], [5.365, 10.351, 8.148], [4.581, 6.36, 9.68], [7.734, 9.245, 7.547], [4.159, 9.159, 10.608], [6.051, 6.814, 5.685], [1.381, 2.765, 11.029], [7.751, 3.126, 6.049], [7.324, 9.118, 11.418], [0.479, 9.861, 13.018], [3.674, 9.656, 13.236], [1.758, 7.747, 13.799], [1.903, 3.441, 7.135], [8.655, 5.324, 11.697], [0.908, 4.65, 6.612], [0.752, 5.287, 11.023], [4.532, 8.852, 12.192], [0.64, 10.018, 6.629], [0.274, 8.526, 6.138], [4.538, 0.976, 7.298], [1.099, 1.368, 10.193], [1.712, 7.989, 5.5], [8.633, 9.651, 12.127], [2.384, 4.101, 16.218], [2.262, 5.799, 22.009], [10.139, 2.416, 19.701], [10.235, 2.304, 21.802], [7.717, 7.773, 16.551], [2.263, 9.3, 22.012], [4.735, 2.353, 19.677], [4.728, 5.866, 19.606], [7.658, 3.887, 16.338], [9.994, 5.862, 19.652], [1.871, 9.405, 18.733], [3.728, 9.298, 23.409], [6.393, 0.555, 22.307], [7.508, 2.306, 22.01], [4.98, 5.804, 21.825], [6.393, 7.553, 22.308], [3.408, 2.534, 18.063], [5.023, 0.552, 23.782], [6.096, 5.849, 18.096], [7.838, 4.055, 23.826], [10.396, 9.108, 19.609], [6.17, 4.019, 20.091], [0.93, 4.048, 20.17], [7.505, 9.305, 22.012], [0.011, 8.051, 17.805], [3.728, 2.298, 23.409], [8.985, 2.303, 23.39], [10.277, 7.554, 23.757], [7.837, 0.556, 23.825], [10.234, 5.803, 21.802], [3.727, 5.798, 23.407], [4.98, 9.304, 21.826], [0.977, 7.412, 20.192], [2.134, 0.715, 17.91], [2.58, 7.548, 23.825], [8.913, 7.593, 19.997], [2.58, 4.048, 23.825], [5.024, 7.55, 23.782], [1.148, 0.549, 22.29], [0.306, 2.798, 15.186], [2.042, 7.418, 18.144], [1.148, 4.048, 22.287], [3.526, 0.451, 16.524], [2.58, 0.548, 23.83], [7.495, 4.014, 18.487], [8.985, 5.802, 23.389], [2.156, 4.134, 18.458], [3.631, 4.109, 19.968], [10.278, 4.05, 23.758], [8.512, 5.792, 18.234], [10.276, 0.553, 23.758], [5.024, 4.052, 23.783], [6.117, 7.536, 20.188], [4.981, 2.305, 21.826], [6.197, 0.648, 20.137], [8.663, 9.722, 18.558], [4.716, 9.374, 19.751], [3.663, 7.678, 19.55], [2.263, 2.297, 22.011], [7.457, 7.589, 18.562], [1.148, 7.55, 22.287], [8.984, 9.303, 23.39], [7.149, 0.566, 18.154], [7.507, 5.804, 22.01], [3.373, 5.742, 18.055], [8.928, 4.092, 19.952], [7.838, 7.553, 23.824], [6.393, 4.054, 22.308], [10.233, 9.303, 21.802], [5.953, 2.338, 17.966], [0.471, 0.574, 20.109], [8.508, 2.095, 18.528], [6.001, 9.316, 18.223], [6.791, 5.838, 15.788], [0.888, 2.415, 18.139], [8.86, 2.268, 15.388], [4.854, 4.921, 15.299], [0.839, 5.664, 18.138], [9.381, 9.251, 16.44], [8.325, 2.961, 10.33], [2.688, 7.825, 16.287], [4.239, 1.807, 12.269], [7.246, 6.338, 13.722], [4.327, 2.817, 16.146], [7.924, 0.502, 16.273], [10.169, 7.398, 12.167], [2.953, 6.002, 14.984], [1.772, 4.594, 13.787], [2.427, 9.73, 15.084], [2.91, 2.254, 14.518]]}, "structure_after_r2SCAN": {"cell_angstrom": [10.5, 10.5, 29.0], "elements": "O Si Si Si O O O Si O O O O O O O Si O O Si Si O O Si O O Si O O Si O Si O Si O Si O O O Si O O O O O Si Si O O O Si O O O O Si O O Si O O O O O Si O Si O Si Si Si O O O O Hf O O O Hf Hf O Hf O Hf Hf O O Hf O O O O Hf O O O O Hf Hf O O O Hf O O Hf O O O O Hf O Hf Hf O O Hf Hf Hf O O O O O O O O O Hf O O Hf Hf Hf Hf O O O O Hf O O O O O Y O Y O O Y Rb O Rb O Y O O Y O Y O", "tags": "000101011001010100111011011100010111100000010000100101010111101011000101121212111112222212121112122222221121222112121211212212111121221211222111111111111111111111", "positions_angstrom": [[7.743, 0.365, 5.504], [9.655, 6.299, 8.123], [7.18, 1.645, 6.379], [7.322, 6.001, 11.891], [1.966, 5.513, 5.706], [2.726, 3.824, 9.636], [10.245, 7.582, 7.338], [2.603, 9.397, 10.208], [2.283, 0.423, 10.694], [6.762, 8.245, 5.31], [7.498, 1.3, 7.957], [10.2, 0.59, 10.861], [8.402, 5.485, 7.472], [6.118, 9.39, 12.27], [0.429, 5.288, 8.044], [9.767, -0.059, 12.341], [3.124, 0.401, 6.73], [3.268, 7.054, 7.468], [0.985, 8.006, 12.332], [1.951, 4.213, 11.146], [6.046, 5.103, 11.371], [9.973, 4.476, 5.752], [4.635, 5.917, 11.164], [4.625, 7.166, 12.228], [5.882, 6.712, 7.297], [9.95, 6.045, 10.964], [7.219, 7.388, 11.0], [7.223, 10.002, 10.031], [1.796, 0.036, 7.6], [5.55, 1.588, 6.18], [4.544, 6.226, 8.055], [1.638, 8.306, 10.885], [3.195, 3.532, 8.147], [9.422, 6.76, 9.616], [1.439, 3.131, 14.094], [9.072, 0.872, 13.389], [3.12, 0.433, 19.118], [1.057, 1.199, 8.495], [6.973, 10.341, 8.506], [4.412, 6.795, 5.17], [4.245, 4.676, 7.673], [9.366, 8.758, 5.318], [4.045, 2.17, 8.255], [3.427, 4.978, 11.564], [7.913, 9.271, 5.899], [8.308, 4.665, 6.075], [7.144, 5.593, 5.271], [2.264, 9.379, 8.646], [0.222, 10.51, 15.95], [2.872, 6.86, 5.891], [5.365, 10.351, 8.148], [4.622, 6.453, 9.638], [7.734, 9.245, 7.547], [4.135, 9.163, 10.63], [6.051, 6.814, 5.685], [1.079, 2.723, 10.952], [7.751, 3.126, 6.049], [7.328, 8.961, 11.299], [0.514, 9.499, 12.937], [3.74, 9.582, 13.235], [1.942, 7.392, 13.395], [1.903, 3.441, 7.135], [8.661, 5.16, 11.407], [0.908, 4.65, 6.612], [0.807, 5.297, 10.661], [4.598, 8.802, 12.178], [0.64, 10.018, 6.629], [0.274, 8.526, 6.138], [4.538, 0.976, 7.298], [1.016, 1.315, 10.185], [1.712, 7.989, 5.5], [8.728, 9.269, 11.947], [2.03, 3.924, 15.459], [1.796, 5.611, 21.412], [9.66, 2.26, 19.143], [9.769, 2.116, 21.205], [7.236, 7.583, 16.021], [1.797, 9.112, 21.414], [4.238, 2.171, 19.126], [4.285, 5.662, 19.016], [7.533, 3.554, 15.953], [9.526, 5.681, 19.068], [1.463, 9.215, 18.166], [3.262, 9.11, 22.812], [5.927, 0.367, 21.71], [7.042, 2.118, 21.412], [4.514, 5.616, 21.228], [5.927, 7.365, 21.71], [2.85, 2.361, 17.517], [4.557, 0.364, 23.184], [5.664, 5.585, 17.538], [7.373, 3.867, 23.229], [9.918, 8.925, 18.976], [5.675, 3.804, 19.532], [0.48, 3.852, 19.552], [7.039, 9.117, 21.415], [-0.412, 7.947, 17.151], [3.262, 2.11, 22.812], [8.519, 2.115, 22.793], [9.811, 7.366, 23.159], [7.371, 0.368, 23.228], [9.768, 5.614, 21.205], [3.261, 5.61, 22.81], [4.514, 9.116, 21.229], [0.495, 7.232, 19.576], [1.584, 0.585, 17.459], [2.114, 7.36, 23.228], [8.468, 7.4, 19.41], [2.114, 3.86, 23.228], [4.558, 7.362, 23.185], [0.682, 0.36, 21.693], [-0.101, 2.919, 14.308], [1.595, 7.238, 17.6], [0.682, 3.86, 21.69], [3.058, 0.288, 16.157], [2.114, 0.36, 23.233], [7.04, 3.796, 17.955], [8.519, 5.614, 22.792], [1.68, 3.994, 17.85], [3.137, 3.957, 19.366], [9.813, 3.862, 23.161], [8.051, 5.616, 17.648], [9.81, 0.365, 23.16], [4.558, 3.864, 23.186], [5.639, 7.34, 19.595], [4.515, 2.117, 21.229], [5.679, 0.443, 19.558], [8.133, 9.453, 18.001], [4.171, 9.196, 19.177], [3.191, 7.436, 18.994], [1.797, 2.109, 21.414], [6.987, 7.431, 18.021], [0.682, 7.361, 21.69], [8.518, 9.115, 22.792], [6.64, 0.322, 17.595], [7.041, 5.616, 21.413], [2.938, 5.531, 17.373], [8.458, 3.911, 19.395], [7.372, 7.365, 23.227], [5.927, 3.866, 21.711], [9.767, 9.115, 21.205], [5.456, 2.129, 17.401], [0.053, 0.424, 19.4], [8.041, 1.811, 18.047], [5.465, 9.114, 17.652], [6.677, 5.499, 15.353], [0.242, 2.356, 17.404], [9.07, 1.889, 15.567], [4.698, 4.562, 14.839], [0.368, 5.51, 17.535], [8.831, 9.042, 15.77], [8.112, 2.54, 11.182], [2.43, 7.678, 15.857], [4.334, 1.761, 11.862], [7.353, 6.191, 13.44], [3.909, 2.498, 15.628], [7.461, 0.284, 15.794], [10.162, 7.124, 12.127], [2.911, 5.816, 14.672], [1.682, 4.204, 12.875], [2.134, 9.545, 14.711], [2.528, 1.932, 13.942]]}, "run_times": ["melt and quench of 2 cells with the learned potential PET-MAD, 64 runs (162 atoms): 2,376 to 4,956 s each on 4 vCPUs (AMD EPYC, Intel Xeon).", "r²SCAN relaxation, 126 runs (162 atoms): 130 to 880 s each on 16 vCPUs (AMD EPYC, Intel Xeon).", "HSE06 single point, 4 runs (162 atoms): 788 to 1,684 s each on 16 vCPUs (Intel Xeon)."]}